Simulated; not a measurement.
{"formula": "Fe3O4", "space_group": "P2/m", "property": "refractive index and optical absorption", "method": {"name": "r²SCAN+U by independent particles, moved to HSE06's gap, without excitons, local fields, phonons or spin–orbit coupling", "program": "dft", "known_error": "We have no test on magnets, and in our tests on 54 other crystals with direct gaps over 1.2 eV, it missed the refractive index measured below the gap by 3% on average."}, "notes": ["In a magnet one shift for all transitions is crude, and those within an ion's own shell, which colour many such crystals, are missing.", "HSE06 can hold up moments and open a false gap in a compound that is really a metal, as many with one d electron or a mixed valence are.", "The onsets share the error of HSE06's gap. In our tests on 44 magnetic insulators of 3d metals, HSE06 missed the measured gap, mostly an edge of absorption, by 0.7 eV on average, and was usually too wide.", "Coordinates of k are in the reciprocal axes of the conventional cell.", "The remaining notes are on the crystal's structure and ground state.", "A real form can lie above another if it is made at high pressure or temperature. DFT can also misrank two forms, as r²SCAN puts rutile above anatase, and hcp Co above bcc.", "In our tests on oxides, the gap in r²SCAN with a U missed measured ones by 0.5 eV on average, and was about as often too wide as too narrow.", "r²SCAN+U can choose the wrong magnetic order, or give one to a crystal that really has none."], "caution": "Some of these results are doubtful; see the notes after them.", "values": {"refractive_index_at_long_wavelengths": 2.38, "electronic_permittivity": 5.66, "refractive_index_at_589_nm": 2.22, "refractive_index_at_589_nm_by_polarisation": {"at 10° from a": 2.02, "nearly perpendicular to the ab plane": 2.31, "along b": 2.32}, "birefringence_at_long_wavelengths": 0.08, "birefringence_at_589_nm": 0.298, "abbe_number": null, "onset_of_direct_absorption_at_1_per_μm_eV": 1.21, "onset_above_band_gap_eV": 0.32, "onset_of_direct_absorption_at_10_per_μm_eV": 3.12, "direct_absorption_at_589_nm_per_μm": 3.4, "efficiency_of_an_ideal_solar_cell_0.5_μm_thick_by_direct_absorption_percent": 20.8}, "measured": ["Measured on Fe3O4 (Fd-3m): refractive index 2.42 (at 589 nm, 298 K).", "Measured on Fe3O4 (magnetite, Fd-3m): refractive index 2.42 (visible).", "Measured on Fe3O4 (magnetite, Fd-3m): refractive index 2.4 (visible light, approximate average value)."], "structure": {"cell": {"a": 5.938, "b": 5.974, "c": 8.565, "beta": 90.14}, "sites": [["Fe", "1a", 0, 0, 0], ["Fe", "1d", 0.5, 0, 0], ["Fe", "1f", 0, 0.5, 0.5], ["Fe", "1h", 0.5, 0.5, 0.5], ["Fe", "2m", 0.2481, 0, 0.6217], ["Fe", "2n", 0.251, 0.5, 0.8782], ["Fe", "4o", 0.2508, 0.251, 0.2511], ["O", "2m", 0.007, 0, 0.2424], ["O", "2m", 0.4846, 0, 0.2568], ["O", "2n", 0.018, 0.5, 0.2669], ["O", "2n", 0.4789, 0.5, 0.2619], ["O", "4o", 0.2385, 0.2542, 0.4917], ["O", "4o", 0.2422, 0.2357, 0.0207]], "relaxed_in": "r²SCAN+U (U = 2.5 eV on Fe)", "starting_structure": "a calculated one from the Materials Project"}, "ground_state": {"method": "r²SCAN+U", "program": "dft", "energy_above_hull_meV_per_atom": 9, "magnetic_order": "ferrimagnetic"}, "notes_on_the_results": {"notes": ["Every transition is moved up by 0.49 eV, which makes the least direct gap 1.14 eV, as in HSE06. The band gap in HSE06 is 0.89 eV, and without phonons nothing is absorbed between the two.", "The transition across r²SCAN+U's least direct gap, at the zone-boundary point k = (0.5, 0, 0), is weak: its Kane energy 2|p|²/m is 0.04 eV, as a mean over polarisations. No transition at that point up to 3.0 eV higher has a mean Kane energy of 1 eV.", "Some polarisation reaches 1 per μm at 1.15 eV, and at 1.33 eV all of them do, a spread of 0.18 eV. The first polarisation lies at 41° from c and the last along b, 90° apart.", "Up to 8 eV, the mean ε₂, smoothed by 0.1 eV, has peaks of 2.0 at 1.5 eV, 5.6 at 4.7 eV and 5.2 at 5.9 eV.", "Light of 589 nm lies above the direct gap, so the index there is the real part of a complex one, which we haven't tested and which can change fast with the wavelength. The mean index rises by 0.2478 from 656 to 486 nm, for an Abbe number of 4.9, which doesn't count, since the crystal absorbs at or near those wavelengths.", "Sunlight (AM1.5G) offers 52.1 mA/cm² above the band gap of 0.89 eV, of which a film 500 nm thick on a mirror, with no reflection at its front, absorbs 38.2 by direct transitions. With only the radiative loss of a perfect absorber with that gap, a film's efficiency would be 20.8%.", "The remaining notes are on the crystal's structure and ground state.", "The crystal lies 9 meV per atom above another structure of this formula, one from the Materials Project in space group Imma."]}, "run_times": {"this_property": ["HSE06 single point with band energies, 2 runs (28 atoms, 24 k-points, bands at 5 k-points, spin-polarised): 88 s to 1.8 min each on 16 vCPUs (AMD EPYC).", "PBEsol+U single point, 2 runs (28 atoms, 8 k-points, spin-polarised): 14 to 33 s each on 4 vCPUs (AMD EPYC).", "PBEsol+U search for the lowest filling of the orbitals (28 atoms, 8 k-points, spin-polarised, light settings): 2.1 min on 4 vCPUs (AMD EPYC).", "r²SCAN+U single point with independent-particle optics, 2 runs (28 atoms, 140 k-points, spin-polarised): 2.3 min (1 k-point for the optics, 95 empty bands) and 52 min (132 empty bands, k·p interpolation between the k-points) on 16 vCPUs (AMD EPYC).", "Together these used 15 vCPU-hours."]}}